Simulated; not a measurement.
{"formula": "Ca4TcN5", "space_group": "I4", "property": "electric field gradients and quadrupole couplings", "method": {"name": "r²SCAN", "program": "dft", "known_error": "In our tests on 74 crystals, 83 quadrupole couplings of various elements lay typically 10% from the measured ones, and within 25% four times in five, though small ones can be far off."}, "notes": ["The gradients are for atoms at rest. Vzz is the tensor's principal value of largest size. A coupling is the size of eQVzz/h, for the isotope's tabulated quadrupole moment Q (Stone, IAEA, INDC(NDS)-0833, 2021). A site's number counts its element's sites in the structure's order.", "The remaining notes are on the crystal's structure and ground state.", "The gap in r²SCAN is typically 20 to 30% too narrow, by our tests."], "values": {"sites": {"Ca": {"Vzz_1e21_V_per_m2": -2.52, "asymmetry": 0.26, "isotope": "43Ca", "quadrupole_coupling_size_MHz": 2.49, "highest_NQR_line_MHz": 0.53}, "Tc": {"Vzz_1e21_V_per_m2": 20.4, "asymmetry": 0.0, "isotope": "99Tc", "quadrupole_coupling_size_MHz": 63.5, "highest_NQR_line_MHz": 10.6}, "N1": {"Vzz_1e21_V_per_m2": 0.93, "asymmetry": 0.0, "Vzz_axis": "along c (towards a neighbouring Tc)", "isotope": "14N", "quadrupole_coupling_size_MHz": 0.461, "highest_NQR_line_MHz": 0.346}, "N2": {"Vzz_1e21_V_per_m2": 3.4, "asymmetry": 0.5, "Vzz_axis": "at 35° to its shortest bond (to Tc)", "isotope": "14N", "quadrupole_coupling_size_MHz": 1.68, "highest_NQR_line_MHz": 1.47}}}, "structure": {"cell": {"a": 7.4, "c": 5.04}, "sites": [["Ca", "8c", 0.1062, 0.3015, 0], ["Tc", "2a", 0, 0, 0.435], ["N", "2a", 0, 0, 0.0847], ["N", "8c", 0.0825, 0.2546, 0.5065]], "relaxed_in": "r²SCAN", "starting_structure": "a calculated one from the Alexandria database"}, "ground_state": {"method": "r²SCAN", "program": "dft", "energy_above_hull_meV_per_atom": 1, "magnetic_order": "none"}, "notes_on_the_results": {"notes": ["By Löwdin's projections, N1's p orbital along the axis of Vzz holds 1.27 electrons, and the two across it 1.37 each on average; N2's p orbital along the axis of Vzz holds 1.32 electrons, and the two across it 1.45 each on average. These counts move charge from anions to cations, so they compare only between sites with like neighbours, and to about 0.03 electron. In our tests an imbalance of under 0.2 electron followed the gradient poorly."]}, "run_times": {"this_property": ["r²SCAN single point with electric field gradients (10 atoms, 320 k-points): 19 s on 4 vCPUs (Intel Xeon).", "r²SCAN single point (10 atoms, 320 k-points): 33 s on 4 vCPUs (Intel Xeon).", "Together these used 3.5 vCPU-minutes."]}}